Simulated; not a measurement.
{"formula": "Zn2Ti3O8", "space_group": "P6_3mc", "property": "refractive index and optical absorption", "method": {"name": "r²SCAN by independent particles, moved to HSE06's gap, without excitons, local fields, phonons or spin–orbit coupling", "program": "dft", "known_error": "In our tests on 54 crystals with direct gaps over 1.2 eV, it missed the refractive index measured below the gap by 3% on average, while Abbe numbers were about a quarter too high, and absorption near the edge was often only half the measured."}, "notes": ["The onsets share the error of HSE06's gap. In our tests on 35 oxides of early transition metals to which it gave over 4 eV, HSE06's gap was always wider than the measured one, mostly an edge of absorption, by 1.0 eV on average.", "Coordinates of k are in the reciprocal axes of the conventional cell.", "The remaining notes are on the crystal's structure and ground state.", "The gap in r²SCAN is typically 20 to 30% too narrow, by our tests."], "structure": {"cell": {"a": 5.916, "c": 9.337}, "sites": [["Zn", "2b", "1/3", "2/3", 0], ["Zn", "2b", "1/3", "2/3", 0.388], ["Ti", "6c", 0.1624, 0.8376, 0.6741], ["O", "2a", 0, 0, 0.0665], ["O", "2b", "1/3", "2/3", 0.7851], ["O", "6c", 0.1622, 0.8378, 0.2737], ["O", "6c", 0.4824, 0.5176, 0.5518]], "relaxed_in": "r²SCAN", "starting_structure": "a calculated one from the Materials Project"}, "values": {"refractive_index_at_long_wavelengths": 2.2, "electronic_permittivity": 4.82, "refractive_index_at_589_nm": 2.27, "refractive_index_at_589_nm_by_polarisation": {"across c": 2.34, "along c": 2.12}, "birefringence_at_long_wavelengths": 0.197, "birefringence_at_589_nm": 0.218, "abbe_number": 22, "onset_of_direct_absorption_at_1_per_μm_eV": 4.11, "onset_above_band_gap_eV": 0.08, "onset_of_direct_absorption_at_10_per_μm_eV": 4.48, "direct_absorption_at_589_nm_per_μm": 0, "efficiency_of_an_ideal_solar_cell_0.5_μm_thick_by_direct_absorption_percent": 0.0}, "ground_state": {"method": "r²SCAN", "program": "dft", "energy_above_hull_meV_per_atom": 42, "magnetic_order": "none"}, "notes_on_the_results": {"notes": ["Every transition is moved up by 1.32 eV, which makes the least direct gap 4.11 eV, as in HSE06. The band gap in HSE06 is 4.04 eV, and without phonons nothing is absorbed between the two.", "The transition across r²SCAN's least direct gap, at a point near k = (0.07, 0, 0), is weak: its Kane energy 2|p|²/m is 0.21 eV, as a mean over polarisations (0.27 across c and 0.10 along c). Several states lie at each end, and the Kane energy is summed over those at one end. The first transition at that point whose mean Kane energy is 1 eV or more lies 0.39 eV higher.", "The polarisations' onsets lie close together: their spread, from where one reaches 1 per μm to where all do, is 0.01 eV.", "Up to 11 eV, the mean ε₂, smoothed by 0.1 eV, has peaks of 7.0 at 5.6 eV, 6.5 at 8.1 eV and 7.6 at 9.1 eV.", "The remaining notes are on the crystal's structure and ground state.", "The crystal lies 42 meV per atom above another structure of this formula, one from the Materials Project in space group P4_332."]}, "run_times": {"this_property": ["HSE06 single point with band energies (26 atoms, 48 k-points, bands at 6 k-points): 1.7 min on 16 vCPUs (Intel Xeon).", "r²SCAN single point with independent-particle optics (26 atoms, 75 k-points, 205 bands, k·p interpolation between the k-points): 75 s on 4 vCPUs (AMD EPYC).", "r²SCAN single point with independent-particle optics (26 atoms, 75 k-points, 1 k-point for the optics, 68 empty bands): 32 s on 4 vCPUs (AMD EPYC).", "Together these used 35 vCPU-minutes."]}}